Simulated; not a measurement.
{"formula": "ZnH2C4O4", "space_group": "C2/c", "property": "band gap", "method": {"name": "HSE06, without phonons or spin–orbit coupling, but for the values that name the coupling", "program": "dft"}, "notes": ["HSE06's band edges were sought on its k-mesh, at points where the ground state's bands lie at or near their edges, and where its own levels pointed to a narrower gap. So a place that symmetry doesn't fix is usually taken from those bands, and is only rough.", "Coordinates of k are in the reciprocal axes of the conventional cell."], "values": {"band_gap_eV": 4.69, "gap_type": "indirect", "valence_top_at": "near k = (0, 0.4, 0)", "conduction_bottom_at": "zone-boundary point k = (0.5, 0.5, −0.5)", "least_direct_gap_eV": 4.72, "least_direct_gap_at": "zone-boundary point k = (0.5, 0.5, 0)", "band_gap_with_spin_orbit_eV": 4.69}, "structure": {"cell": {"a": 8.241, "b": 5.296, "c": 11.351, "beta": 104.6}, "sites": [["Zn", "4e", 0, 0.1531, 0.25], ["H", "8f", 0.0827, 0.3042, 0.031], ["C", "8f", 0.2007, 0.2109, 0.0348], ["C", "8f", 0.2486, 0.0019, 0.6216], ["O", "8f", 0.1193, 0.3775, 0.3791], ["O", "8f", 0.1569, 0.0577, 0.6922]], "relaxed_in": "r²SCAN", "starting_structure": "a measured one from the Crystallography Open Database"}, "ground_state": {"method": "r²SCAN", "program": "dft", "energy_above_hull_meV_per_atom": 189, "band_gap_eV": 3.48, "magnetic_order": "none"}, "notes_on_the_results": {"notes": ["Spin–orbit coupling doesn't change the gap in r²SCAN on this structure, and so is taken not to change HSE06's."], "on_the_method": {"known_error": "In our tests on crystals other than halides to which it gave 4 to 6 eV, HSE06 missed 14 measured band gaps by 0.4 eV on average, nearly always too narrow, and 28 edges of absorption by as much, either way."}}, "run_times": {"this_property": ["HSE06 single point with band energies (22 atoms, 30 k-points, bands at 5 k-points): 20 s on 16 vCPUs (AMD EPYC).", "r²SCAN+SOC single point with band energies (22 atoms, 36 k-points, with a search for the band edges over many further k-points): 18 s on 16 vCPUs (AMD EPYC).", "Together these used 10 vCPU-minutes.", "Of these, the runs added for a study of the band edges with spin–orbit coupling (methods run: r²SCAN+SOC) used 4.8 vCPU-minutes.", "A calculation may also rest on runs that weren't added for it."]}}